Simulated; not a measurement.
{"formula": "LiZrPdTl", "space_group": "F-43m", "property": "band gap", "method": {"name": "HSE06, without phonons or spin–orbit coupling, but for the values that name the coupling", "program": "dft", "known_error": "In our tests on nine compounds of Pd, Pt or Ir without moments, none an oxide, fluoride or chloride, HSE06 missed the measured gap by 0.3 eV on average, either way."}, "notes": ["HSE06's band edges were sought on its k-mesh, at points where the ground state's bands lie at or near their edges, and where its own levels pointed to a narrower gap. So a place that symmetry doesn't fix is usually taken from those bands, and is only rough.", "The change that spin–orbit coupling makes to the gap is from HSE06 made self-consistent with it.", "Coordinates of k are in the reciprocal axes of the conventional cell."], "structure": {"cell": {"a": 6.545}, "sites": [["Li", "4a", 0, 0, 0], ["Zr", "4c", 0.25, 0.25, 0.25], ["Pd", "4b", 0.5, 0.5, 0.5], ["Tl", "4d", 0.75, 0.75, 0.75]], "relaxed_in": "r²SCAN", "starting_structure": "a calculated one from the Open Quantum Materials Database"}, "values": {"band_gap_eV": 0.73, "gap_type": "indirect", "valence_top_at": "near k = (0.25, 0.25, 0)", "conduction_bottom_at": "X", "least_direct_gap_eV": 1.45, "least_direct_gap_at": "X", "band_gap_with_spin_orbit_eV": 0.73, "least_direct_gap_with_spin_orbit_eV": 1.22}, "ground_state": {"method": "r²SCAN", "program": "dft", "energy_above_hull_meV_per_atom": 17, "band_gap_eV": 0.62, "band_gap_with_spin_orbit_eV": 0.62, "magnetic_order": "none"}, "run_times": {"this_property": ["HSE06 single point with band energies, 2 runs (4 atoms): 5 s (4×4×4 k-mesh, bands at 1 k-point) and 8 s (6×6×6 k-mesh, bands at 2 k-points) on 16 vCPUs (Intel Xeon).", "HSE06+SOC single point with band energies (4 atoms, 4×4×4 k-mesh, bands at 1 k-point): 13 s on 16 vCPUs (Intel Xeon).", "Together these used 6.9 vCPU-minutes."]}}